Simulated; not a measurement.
{"formula": "CdCr2S4", "space_group": "Fd-3m", "property": "phonon spectrum", "method": {"name": "harmonic phonons by finite displacements in r²SCAN", "program": "The DFT code for the forces and phonopy 4.13 for the interpolation, with our own scripts for the force constants and sums", "known_error": "In our tests of r²SCAN on magnetic insulators, mostly with a U, the highest optical frequency at Γ, without any longitudinal shift, was typically 1% from the measured one and at worst 35% (17 crystals), and the entropy, which lacks the spins' part, up to 22% too low (4)."}, "notes": ["The force constants are from frozen waves at 3 distinct wavevectors, on a superlattice that is at least 14 Å across.", "The LO–TO splitting is from Born charges and ε∞ found by perturbation theory with PBEsol+U, on the crystal as relaxed in PBEsol+U, with a U of 2.8 eV on Cr, so the longitudinal modes and the highest frequency are less sure than the rest.", "The sums over the modes are given whether or not the crystal survives to each temperature, and leave out anharmonicity, thermal expansion and the spins' part.", "An instability between the calculated wavevectors could be missed, as could a weak one to a uniform strain.", "The Debye temperature is that of a Debye spectrum with the same mean frequency, and can lie far from the usual one, which rests on the sound waves.", "The dispersion's lines are in the reciprocal axes of the conventional cell, and run from Γ up to the wave that doubles the primitive cell. A point with * is interpolated, which is least sure for the lowest branches, and can make a real mode imaginary. At ζ = 0 the longitudinal modes have their shift for that direction.", "The remaining notes are on the crystal's structure and ground state.", "r²SCAN can choose the wrong magnetic order, or give one to a crystal that really has none."], "caution": "The crystal's structure or ground state is in some doubt; see the notes after the results.", "structure": {"origin_choice": 2, "cell": {"a": 10.284}, "sites": [["Cd", "8a", 0.125, 0.125, 0.125], ["Cr", "16d", 0.5, 0.5, 0.5], ["S", "32e", 0.2652, 0.2652, 0.2652]], "relaxed_in": "r²SCAN", "starting_structure": "a measured one from the Crystallography Open Database"}, "values": {"has_imaginary_modes": false, "highest_frequency_cm-1": 389, "optical_frequencies_at_gamma_cm-1": [96, 96, 96, 102, 102, 102, 131, 131, 131, 207, 207, 231, 231, 231, 246, 246, 246, 251, 251, 274, 274, 274, 292, 292, 294, 294, 294, 304, 312, 312, 312, 341, 341, 341, 367, 367, 367, 376, 387], "frequencies_at_zone_boundary_cm-1": {"L": [59, 59, 76, 76, 95, 104, 109, 109, 120, 164, 164, 168, 175, 175, 179, 225, 225, 246, 249, 249, 266, 269, 269, 276, 276, 282, 293, 293, 294, 294, 310, 310, 319, 325, 343, 343, 351, 351, 360, 365, 380, 389], "X": [73, 73, 82, 82, 102, 102, 113, 113, 164, 164, 168, 168, 172, 172, 174, 174, 234, 234, 251, 251, 271, 271, 277, 277, 277, 277, 288, 288, 301, 301, 310, 310, 330, 330, 337, 337, 357, 357, 360, 360, 373, 373]}, "dispersion_cm-1": {"(ζ, 0, 0)": {"ζ = 0": [0, 0, 0, 96, 96, 96, 103, 103, 105, 131, 131, 131, 207, 207, 231, 231, 231, 246, 246, 248, 251, 251, 274, 274, 274, 292, 292, 294, 294, 294, 304, 312, 312, 331, 341, 341, 341, 367, 367, 374, 376, 387], "ζ = 1/2*": [50, 50, 82, 88, 88, 96, 111, 111, 113, 139, 139, 143, 192, 200, 211, 211, 238, 242, 251, 255, 255, 257, 262, 283, 283, 288, 289, 292, 293, 293, 311, 312, 312, 332, 339, 339, 351, 362, 362, 369, 371, 385], "ζ = 1": [73, 73, 82, 82, 102, 102, 113, 113, 164, 164, 168, 168, 172, 172, 174, 174, 234, 234, 251, 251, 271, 271, 277, 277, 277, 277, 288, 288, 301, 301, 310, 310, 330, 330, 337, 337, 357, 357, 360, 360, 373, 373]}, "(ζ, ζ, 0)": {"ζ = 0": [0, 0, 0, 96, 96, 96, 103, 103, 105, 131, 131, 131, 207, 207, 231, 231, 231, 246, 246, 248, 251, 251, 274, 274, 274, 292, 292, 294, 294, 294, 304, 312, 312, 331, 341, 341, 341, 367, 367, 374, 376, 387], "ζ = 1/2*": [54, 69, 80, 85, 95, 97, 109, 120, 132, 134, 142, 168, 170, 195, 212, 213, 216, 241, 247, 251, 257, 270, 273, 273, 284, 285, 289, 292, 294, 297, 308, 312, 316, 331, 344, 344, 348, 349, 360, 371, 374, 385], "ζ = 1": [73, 73, 82, 82, 102, 102, 113, 113, 164, 164, 168, 168, 172, 172, 174, 174, 234, 234, 251, 251, 271, 271, 277, 277, 277, 277, 288, 288, 301, 301, 310, 310, 330, 330, 337, 337, 357, 357, 360, 360, 373, 373]}, "(ζ, ζ, ζ)": {"ζ = 0": [0, 0, 0, 96, 96, 96, 103, 103, 105, 131, 131, 131, 207, 207, 231, 231, 231, 246, 246, 248, 251, 251, 274, 274, 274, 292, 292, 294, 294, 294, 304, 312, 312, 331, 341, 341, 341, 367, 367, 374, 376, 387], "ζ = 1/4*": [36, 36, 78, 88, 88, 97, 106, 106, 118, 125, 143, 143, 196, 196, 226, 226, 226, 238, 248, 248, 258, 258, 271, 280, 280, 289, 289, 289, 295, 295, 307, 311, 311, 332, 341, 341, 351, 360, 360, 371, 377, 388], "ζ = 1/2": [59, 59, 76, 76, 95, 104, 109, 109, 120, 164, 164, 168, 175, 175, 179, 225, 225, 246, 249, 249, 266, 269, 269, 276, 276, 282, 293, 293, 294, 294, 310, 310, 319, 325, 343, 343, 351, 351, 360, 365, 380, 389]}}, "density_of_states": {"bin_width_cm-1": 20, "percent_of_modes": [0, 0, 1, 4, 7, 6, 4, 4, 4, 4, 3, 4, 7, 9, 14, 6, 5, 9, 7, 2]}, "mean_frequency_cm-1": 238, "mean_frequency_by_element_cm-1": {"Cd": 110, "Cr": 235, "S": 271}, "debye_temperature_of_the_mean_frequency_K": 456, "widest_gap_cm-1": 0, "zero_point_energy_meV_per_atom": 44.2, "vibrational_free_energy_meV_per_atom": {"50 K": 44, "100 K": 42, "200 K": 29, "298 K": 7, "600 K": -103, "1000 K": -306}, "vibrational_entropy_J_per_K_mol_atoms": {"50 K": 1.9, "100 K": 6.9, "200 K": 17.6, "298 K": 25.9, "600 K": 42.2, "1000 K": 54.7}, "isochoric_heat_capacity_J_per_K_mol_atoms": {"50 K": 4.1, "100 K": 11.1, "200 K": 19.3, "298 K": 22.1, "600 K": 24.2, "1000 K": 24.7}, "isochoric_specific_heat_at_298_K_J_per_g_K": 0.448, "mean_on_site_force_constant_N_per_m": {"Cd": 106, "Cr": 190, "S": 151}, "rms_displacement_along_one_axis_at_298_K_Å": {"Cd": 0.095, "Cr": 0.078, "S": 0.083}, "rms_displacement_along_one_axis_at_0_K_Å": {"Cd": 0.04, "Cr": 0.041, "S": 0.048}}, "measured": ["The measured highest Raman-active phonon that isn't an LO mode is 396 cm⁻¹, the Raman-active A1g mode, by Raman scattering, on a single crystal (Gnezdilov et al., arXiv:cond-mat/0702362, 2007).", "A measured frequency includes anharmonicity, which a harmonic one leaves out, and a mode that the measurement doesn't see can lie higher.", "Measured: Debye temperature 415 K (spinel, 172 to 673 K, calorimetric, heat capacity).", "Measured: Debye temperature 415 K (calorimetric, from heat capacity, 172-673 K).", "Measured: heat capacity 38.07 cal/(mol K) (spinel, 298.15 K, Cp).", "Measured: highest zone-centre phonon 396 cm⁻¹ (cubic spinel, single crystal, Raman scattering)."], "ground_state": {"method": "r²SCAN", "program": "dft", "energy_above_hull_meV_per_atom": 0, "magnetic_order": "ferromagnetic"}, "notes_on_the_results": {"notes": ["The optical frequencies at Γ are without the shift of the longitudinal modes, which takes none above the highest.", "The zone's boundary is listed only where a wave doubles the cell. The softest mode there has 41% of its kinetic energy on Cd, 33% on S and 26% on Cr, and moves the atoms mostly across the wavevector.", "The spectrum has no gap wider than 6 cm⁻¹.", "The forces are those of its calculated ferromagnetic order at 0 K.", "The remaining notes are on the crystal's structure and ground state.", "The gap depends on the magnetic order: on the k-points of the final runs in r²SCAN, an order with opposed spins at +12.9 meV per Cr has a gap about 0.5 eV wider than the given order's.", "Without a U, the gap in r²SCAN of a compound with moments on an open d shell can be several times too narrow."]}, "run_times": {"this_property": ["r²SCAN single point (14 atoms, 128 k-points, spin-polarised): 16 s on 4 vCPUs (AMD EPYC).", "r²SCAN single point, 14 runs (spin-polarised): from 23 s (14 atoms, 128 k-points) to 68 s (28 atoms, 64 k-points) on 16 vCPUs (AMD EPYC), summing to 11 min.", "PBEsol+U single point, 2 runs (14 atoms, spin-polarised): 7 s (4×4×4 k-mesh) and 12 s (5×5×5 k-mesh) on 4 vCPUs (AMD EPYC).", "PBEsol+U relaxation (14 atoms, 4×4×4 k-mesh, spin-polarised, 5 steps): 17 s on 4 vCPUs (AMD EPYC).", "PBEsol+U single point with band energies, 3 runs (14 atoms, 5×5×5 k-mesh, spin-polarised): from 14 s (bands at 11 k-points) to 18 s (bands at 21 k-points) on 4 vCPUs (AMD EPYC), summing to 47 s.", "PBEsol+U DFPT permittivity and Born charges with their ground state (14 atoms, 5×5×5 k-mesh, further k-points of its own for the field's response, spin-polarised): 34 s on 16 vCPUs (AMD EPYC).", "phonopy, phonon spectrum and thermal properties from given force constants (14 atoms): 3 s on 4 vCPUs (AMD EPYC).", "phonopy, phonon density of states from given force constants (14 atoms): 3 s on 4 vCPUs (AMD EPYC).", "phonopy, phonon dispersion from given force constants (14 atoms): 2 s on 4 vCPUs (AMD EPYC).", "Together these used 3.1 vCPU-hours."]}}